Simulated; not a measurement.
{"formula": "Nb2Co3Ir3", "space_group": "P-6m2", "property": "relaxed structure and formation energy", "method": {"name": "r²SCAN", "program": "dft", "known_error": "On magnetic metals in our tests, it missed measured formation enthalpies by 0.08 eV per atom and volumes by 2% on average. Its competing phases and elements may have used any of our builds. Put on one zero, their energies agreed within 0.13 meV per atom in nine of ten, but about one magnetic run in fifty ended in another state."}, "notes": ["A learned potential took the relaxation's first steps, and DFT finished it. No distortion of lower symmetry was looked for, except any that an order of spins or orbitals brings, so the crystal may be unstable against one.", "The values with spin–orbit coupling rest on a further run, with no atom moved and the spins started along c. All the others leave it out.", "The hull is built from a list of measured and predicted phases of these elements, in the same method. Most of those were relaxed by a learned potential and then loosely by DFT, which in a few left the potential's cell as it was.", "In our tests the cohesive energies of 22 transition metals missed by 0.4 eV per atom on average, and a compound carries its elements' errors in proportion.", "The states at the Fermi level are averaged over about 0.1 eV.", "A label such as Nb1 counts that element's sites, in the structure's order.", "The formation energy is relative to bcc Nb, ferromagnetic fcc Co (lower in r²SCAN than its usual form) and fcc Ir.", "Our list of phases has no other structure of this formula, so none was compared.", "r²SCAN puts the magnetic metals Cr, Fe and Co too low in energy beside many of their compounds, so one that has been made can seem unstable, most of all where that element is among its competing phases. In our tests, the formation energies of CoSb, Co₂P, Zr₂Co, HfCo₂, FeGe, FeSi and Cr₃Si lay about 0.1 to 0.2 eV per atom above measured ones, but those of Pt's alloys with Cr or Fe (CrPt₃, FePt, FePt₃ and Fe₃Pt) lay about as far below.", "r²SCAN can give a metal moments that are too large, or that the real one lacks, and can choose the wrong order."], "caution": "Some of these results are doubtful; see the notes after them.", "structure": {"cell": {"a": 5.448, "c": 4.303}, "sites": [["Nb", "1a", 0, 0, 0], ["Nb", "1d", "1/3", "2/3", 0.5], ["Co", "3j", 0.4999, 0.5001, 0], ["Ir", "3k", 0.8279, 0.1721, 0.5]], "relaxed_in": "r²SCAN", "before_relaxation": {"source": "a calculated one from the Open Quantum Materials Database", "space_group": "P-6m2", "cell": {"a": 5.446, "c": 4.294}, "sites": [["Nb", "1a", 0, 0, 0], ["Nb", "1d", "1/3", "2/3", 0.5], ["Co", "3j", 0.5031, 0.4969, 0], ["Ir", "3k", 0.8274, 0.1726, 0.5]]}}, "values": {"formation_energy_eV_per_atom": -0.384, "energy_above_hull_meV_per_atom": 9, "cohesive_energy_eV_per_atom": 6.44, "band_gap_eV": 0.0, "states_at_fermi_level_per_eV_per_atom": 0.49, "unenhanced_sommerfeld_coefficient_mJ_per_K2_per_mol_of_atoms": 1.16, "density_g_per_cm3": 14.1, "volume_Å3_per_atom": 13.82, "magnetic_order": "antiferromagnetic", "kind_of_order_is_decided_in_this_method": true, "net_moment_μB_per_formula_unit": 0.0, "formation_energy_with_spin_orbit_eV_per_atom": -0.385, "band_gap_with_spin_orbit_eV": 0.0, "states_at_fermi_level_with_spin_orbit_per_eV_per_atom": 0.49, "dimensions_of_bonding": 3, "is_polar": false, "nearest_neighbours_Å": {"Ir–Ir": 2.64, "Co–Ir": 2.65, "Nb–Co": 2.66, "Nb–Ir": 2.7}, "neighbours": {"Nb1": "6 Ir at 2.70 Å and 6 Co at 2.72 Å [anticuboctahedron]", "Nb2": "6 Co at 2.66 Å and 6 Ir at 2.72 Å [anticuboctahedron]", "Co": "4 Ir at 2.65 Å, 4 Nb (2 at 2.66 and 2 at 2.72 Å) and 4 Co (2 at 2.72 and 2 at 2.73 Å) [anticuboctahedron]", "Ir": "4 Ir (2 at 2.64 and 2 at 2.81 Å), 4 Co at 2.65 Å and 4 Nb (2 at 2.70 and 2 at 2.72 Å) [anticuboctahedron]"}, "shortest_distances_of_other_pairs_Å": {"Nb–Nb": 3.81}, "lowest_mixture_of_other_formulas": [{"formula": "NbIr", "space_group": "Cmcm", "share_of_atoms": 0.375, "formation_energy_eV_per_atom": -0.59}, {"formula": "Co", "share_of_atoms": 0.375}, {"formula": "NbIr3", "space_group": "P6_3/mmc", "share_of_atoms": 0.25, "formation_energy_eV_per_atom": -0.687, "structure_is_by_analogy": true}], "energy_above_that_mixture_meV_per_atom": 9}, "notes_on_the_results": {"notes": ["The NbIr₃ in the mixture lies 9 meV per atom below a measured form, which is in space group Pm-3m (COD 1538111).", "A non-collinear magnetic order, of which none was calculated, is likely to be lower.", "In its magnetic order, a distortion strains the crystal by up to 0.3% and shifts atoms by up to 0.03 Å, which is averaged out in the structure that is given."]}, "run_times": {"relaxation_and_ground_state": ["The learned potential PET-OMat, first guess at the structure, which DFT may not use (8 atoms): 11 s on 4 vCPUs (Intel Xeon).", "r²SCAN single point, 2 runs (8 atoms, spin-polarised): 35 s (150 k-points) and 58 s (392 k-points, light settings) on 4 vCPUs (Intel Xeon).", "r²SCAN relaxation, 4 runs (spin-polarised): from 14 s (8 atoms, 441 k-points, 6 steps) to 56 s (16 atoms, 392 k-points, 5 steps) on 16 vCPUs (Intel Xeon), summing to 2.8 min.", "r²SCAN single point, 6 runs: from 12 s (8 atoms, 392 k-points, light settings) to 48 s (16 atoms, 196 k-points, spin-polarised, light settings) on 4 vCPUs (Intel Xeon), summing to 2.9 min.", "r²SCAN single point, 8 runs (16 atoms, spin-polarised): from 19 s to 80 s (both of those: 192 k-points, light settings) on 16 vCPUs (Intel Xeon), summing to 5.0 min.", "r²SCAN single point with band energies (16 atoms, 392 k-points, bands at 192 k-points, spin-polarised): 83 s on 16 vCPUs (Intel Xeon).", "r²SCAN single point with density of states (16 atoms, 108 k-points, 864-point k-mesh for the density of states, spin-polarised): 47 s on 16 vCPUs (Intel Xeon).", "r²SCAN+SOC single point with density of states (16 atoms, 108 k-points, 864-point k-mesh for the density of states): 2.0 min on 16 vCPUs (Intel Xeon).", "Together these used 3.5 vCPU-hours."]}}